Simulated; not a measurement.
{"formula": "Ba2In2O5", "space_group": "C2/c", "property": "surface energy and band edges", "of": {"face": "(2 0 -1)", "terminations": ["half a plane of In, with O at 0.30 Å beneath it as cut", "half a plane of In, with BaO2 at 0.72 Å beneath it as cut"]}, "method": {"name": "r²SCAN on a slab, with HSE06 for the band edges that are marked so", "program": "dft", "known_error": "We haven't tested such a face's values against measurement."}, "notes": ["The surface stress is rough: in our test on one face of a metal, it went from 0.8 to 1.9 N/m with the mesh and the thickness.", "The cut leaves half of one plane on each side, and a face that ends in a whole plane can have very different values.", "The cut breaks 13.9 Ba–O (2.65 to 3.00 Å) and 7.8 In–O (2.08 to 2.18 Å) bonds per nm², for the two new faces together.", "The slab's two sides differ, so its energy and stress are their means, and any pair of numbers is in the order of the terminations.", "The slab is bare and stoichiometric. A learned potential (PET-OMat) chose its cut and starting positions, from which r²SCAN relaxed it, with its middle held. A reconstruction may have been missed.", "The remaining notes are on the crystal's structure and ground state.", "The gap of an oxide of Zn, Cd, In or tetravalent Sn in r²SCAN is often half the real one."], "caution": "Some of these results are doubtful; see the notes after them.", "values": {"mean_surface_energy_J_per_m2": 0.98, "ionisation_energy_eV": null, "electron_affinity_eV": null, "mean_tensile_surface_stress_averaged_over_directions_N_per_m": 0.8, "outer_atoms_move_out_from_slab_middle_A": [{"In": -0.45}, {"In": -0.57}]}, "structure": {"cell": {"a": 10.415, "b": 5.986, "c": 10.404, "beta": 113.13}, "sites": [["Ba", "4c", 0.25, 0.25, 0], ["Ba", "4e", 0, 0.2306, 0.25], ["In", "8f", 0.1385, 0.2297, 0.6383], ["O", "4a", 0, 0, 0], ["O", "4d", 0.25, 0.25, 0.5], ["O", "4e", 0, 0.7479, 0.25], ["O", "8f", 0.2011, 0.445, 0.2052]], "relaxed_in": "r²SCAN", "starting_structure": "a calculated one from the Materials Project", "slab": {"atoms": 108, "thickness_A": 15.5, "surface_cell": {"a": 10.09, "b": 11.97, "gamma": 107.3}}}, "ground_state": {"method": "r²SCAN", "program": "dft", "energy_above_hull_meV_per_atom": 34, "magnetic_order": "none"}, "notes_on_the_results": {"notes": ["Once relaxed, the slab seems to have an electric field inside, which tilts its levels from one face to the other. So its levels are unreliable, and aren't given as values.", "Relaxing forms new In–O bonds of 2.04 Å in place of severed ones.", "It moves O atoms by up to 2.3 Å, so the values are of a face that has rearranged, and may no longer end as it was cut.", "The slab has next to no gap, because its faces have states of their own or charge passes between them. Moments or a larger reconstruction could open a gap and lower the energy.", "The surface stress isn't converged with thickness: a thinner slab gives 1.0 N/m.", "The remaining notes are on the crystal's structure and ground state.", "Another structure of this formula, one from the Materials Project in space group Ima2, lies 33 meV per atom below the crystal."]}, "run_times": {"this_property": ["The learned potential PET-OMat, first guess at the structure, which DFT may not use (18 atoms): 6 s on 4 vCPUs (AMD EPYC).", "The learned potential PET-OMat, screening and relaxations of candidate slabs, 3 runs (at most 128 atoms): from 2.0 min (1 face) to 9.4 min (15 faces) on 16 vCPUs (Intel Xeon), summing to 14 min.", "r²SCAN single point, 20 runs: from 8 s (36 atoms, 20 k-points) to 13 min (108 atoms, 30 k-points, cell with vacuum) on 16 vCPUs, summing to 40 min.", "r²SCAN single point, 2 runs (18 atoms): 23 s (40 k-points) and 27 s (48 k-points) on 4 vCPUs (Intel Xeon).", "r²SCAN relaxation in a fixed cell, 7 runs (cell with vacuum): from 40 s (54 atoms, 6 k-points, 5 steps) to 2.8 min (108 atoms, 6 k-points, 9 steps) on 16 vCPUs, summing to 13 min.", "r²SCAN single point with band energies, 3 runs (cell with vacuum): from 73 s (90 atoms, 8 k-points, bands at 18 k-points) to 14 min (108 atoms, 30 k-points, bands at 14 k-points) on 16 vCPUs, summing to 21 min.", "r²SCAN single point with band energies, 2 runs (18 atoms, bands at 1 k-point): 13 s (24 k-points) and 21 s (64 k-points) on 4 vCPUs (Intel Xeon).", "HSE06 single point, 4 runs: from 14 s (18 atoms, 64 k-points) to 5.0 min (72 atoms, 4 k-points, cell with vacuum) on 16 vCPUs, summing to 10 min.", "Together these used 26 vCPU-hours.", "These runs were for 4 cuts of its faces together."]}}